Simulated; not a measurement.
{"formula": "Rh2CrAl", "space_group": "Fm-3m", "property": "Bader charges", "method": {"name": "r²SCAN, with Bader's analysis of the density", "program": "our DFT code", "known_error": "In our tests on over 100 crystals, our DFT code's and VASP's mean charges of an element differed by 0.01 e in the median, and by about 0.3 e at most, in perchlorates, where our DFT code's match a calculation with all the electrons."}, "notes": ["A Bader charge is not an oxidation state: in a salt it's usually smaller, and in an alloy it also counts how the atoms share the space.", "Our own script averages the atoms' charges, and gives any maximum of the density on a bond between two like atoms of a non-metal or metalloid to those atoms.", "Electrons between the atoms, as in an electride, count as an atom's unless the density has a maximum there.", "The remaining notes are on the crystal's structure and ground state.", "r²SCAN puts the magnetic metals Cr, Fe and Co too low in energy beside many of their compounds, so one that has been made can seem unstable, most of all where that element is among its competing phases.", "r²SCAN can give a metal moments that are too large, or that the real one lacks, and can choose the wrong order."], "caution": "The crystal's structure or ground state is in some doubt; see the notes after the results.", "values": {"mean_charges_e": {"Rh": -1.43, "Cr": 0.96, "Al": 1.91}, "mean_basin_volumes_Å3": {"Rh": 19.3, "Cr": 9.8, "Al": 5.8}}, "structure": {"cell": {"a": 6.007}, "sites": [["Rh", "8c", 0.25, 0.25, 0.25], ["Cr", "4a", 0, 0, 0], ["Al", "4b", 0.5, 0.5, 0.5]], "relaxed_in": "r²SCAN", "starting_structure": "a calculated one from the Alexandria database"}, "ground_state": {"method": "r²SCAN", "program": "our DFT code", "energy_above_hull_meV_per_atom": 17, "magnetic_order": "antiferromagnetic"}, "notes_on_the_results": {"notes": ["The remaining notes are on the crystal's structure and ground state.", "The crystal's relaxation began in space group I4/mmm with 4 atoms in the primitive cell, and ended within 0.03 Å of the higher symmetry of space group Fm-3m.", "In its magnetic order, a distortion strains the crystal by up to 0.2%, which is averaged out in the structure that is given."]}, "run_times": {"this_property": ["Our DFT code, r²SCAN single point with Bader charges (8 atoms, 800 k-points, spin-polarised): 4.3 min on 16 vCPUs (Intel Xeon)."]}}